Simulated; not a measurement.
{"formula": "BiMnPtO6", "space_group": "P4_2nm", "property": "altermagnetism and spin splitting", "method": {"name": "r²SCAN", "program": "dft", "known_error": "Its classing of a given order agreed with a second analysis for all 137 antiferromagnets in our tests, so it is as sure as the calculated order and structure."}, "notes": ["The values leave out spin–orbit coupling.", "The remaining notes are on the crystal's structure and ground state.", "Without a U, r²SCAN can turn an insulating oxide or halide with moments into a metal.", "r²SCAN can give a metal moments that are too large, or that the real one lacks, and can choose the wrong order."], "caution": "Some of these results are doubtful; see the notes after them.", "values": {"is_altermagnet": false, "largest_spin_moment_within_a_sphere_μB": 2.96, "best_other_order_less_best_altermagnet_meV_per_magnetic_atom": -1.2}, "structure": {"cell": {"a": 4.69, "c": 9.513}, "sites": [["Bi", "2a", 0, 0, 0], ["Mn", "2a", 0, 0, 0.3315], ["Pt", "2a", 0, 0, 0.6675], ["O", "4c", 0.1768, 0.1768, 0.4935], ["O", "4c", 0.2023, 0.2023, 0.8247], ["O", "4c", 0.1973, 0.1973, 0.1783]], "relaxed_in": "r²SCAN", "starting_structure": "a calculated one from the Alexandria database"}, "ground_state": {"method": "r²SCAN", "program": "dft", "energy_above_hull_meV_per_atom": 140, "magnetic_order": "antiferromagnetic"}, "notes_on_the_results": {"notes": ["In the calculated order, spins are opposed in all of the Mn–Mn pairs at 4.69 Å and in half at 5.80 Å. The real crystal's pattern can be another.", "It isn't an altermagnet, since a translation takes one spin's atoms to the other's, which makes the two spins' bands the same at every k-point. Of the orders that were searched, the best altermagnet lies within 4 meV per Mn of it, which is too close to rank. That compares the best order of each sort on the structure and k-points of the search's rougher runs, and so leaves out what each gains by relaxing."]}}